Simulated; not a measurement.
{"formula": "La3In5O12", "space_group": "Ia-3d", "property": "elastic stiffness", "method": {"name": "r²SCAN, from the stresses under strains of about 1% with the atoms relaxed, at 0 K", "program": "dft", "known_error": "In our tests of r²SCAN on semiconductors and insulators without moments, the bulk modulus was typically 6% from the measured one (167 crystals), and the shear modulus 4%, mostly too high (57)."}, "notes": ["The constants are the independent ones, in Voigt's notation.", "The first three moduli are a polycrystal's, as Hill's means of Reuss's and Voigt's bounds, and they give the sound speeds and the Debye temperature. The hydrostatic bulk modulus is a single crystal's, in the limit of zero pressure. The minimum conductivity is Cahill's estimate of what vibrations alone would carry in the same solid fully disordered, at high temperature, and isn't the crystal's.", "An elastically stable crystal can still have unstable vibrations.", "The remaining notes are on the crystal's structure and ground state.", "The gap in r²SCAN is typically 20 to 30% too narrow, by our tests."], "values": {"bulk_modulus_GPa": 131, "shear_modulus_GPa": 53.3, "young_modulus_GPa": 141, "poisson_ratio": 0.32, "elastically_stable": true, "elastic_constants_GPa": {"C11": 203, "C12": 95.6, "C44": 53.0}, "density_g_per_cm3": 6.58, "hydrostatic_bulk_modulus_GPa": 131, "bulk_modulus_bounds_GPa": [131, 131], "shear_modulus_bounds_GPa": [53.3, 53.3], "universal_anisotropy_index": 0.0, "bulk_over_shear_modulus": 2.47, "young_moduli_along_x_y_z_GPa": [142, 142, 142], "linear_compressibilities_along_x_y_z_per_TPa": [2.54, 2.54, 2.54], "longitudinal_sound_speed_km_per_s": 5.55, "transverse_sound_speed_km_per_s": 2.85, "mean_sound_speed_km_per_s": 3.19, "debye_temperature_K": 385, "minimum_lattice_thermal_conductivity_W_per_m_K": 1.0}, "structure": {"cell": {"a": 13.368}, "sites": [["La", "24c", 0.125, 0, 0.25], ["In", "16a", 0, 0, 0], ["In", "24d", 0.375, 0, 0.25], ["O", "96h", 0.0242, 0.0587, 0.6503]], "relaxed_in": "r²SCAN", "starting_structure": "a calculated one from the Alexandria database"}, "ground_state": {"method": "r²SCAN", "program": "dft", "energy_above_hull_meV_per_atom": 46, "magnetic_order": "none"}, "run_times": {"this_property": ["r²SCAN relaxation in a fixed cell for the elastic constants, 2 runs (80 atoms, 3×3×3 k-mesh, 5 steps): 46 to 65 s each on 16 vCPUs (AMD EPYC)."]}}